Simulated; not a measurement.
{"formula": "K3SmGa3B12S12I", "space_group": "P6_322", "property": "relaxed structure and ground state", "method": {"name": "optB86b-vdW", "program": "VASP 6.6.1", "in_general": "The crystal is relaxed with density functional theory in VASP, a plane-wave PAW code, using optB86b-vdW, a nonlocal van der Waals functional, with spin. DFT starts from a learned potential's guess (PET-MAD or PET-OMat) where that lies near the starting structure, and from the starting structure too where the guess goes far. A few collinear magnetic orders are tried wherever a moment survives, and the relaxation keeps the starting symmetry unless such an order lowers it. All this is at 0 K, for perfectly ordered crystals, without zero-point energy, spin–orbit coupling or a Hubbard U. VASP gives the energies, forces and stresses, and our own optimiser moves the atoms and the cell, with the stress corrected for the finite cutoff.", "caveats": ["Sm's empty 4f level may really lie below the conduction band, and narrow the gap.", "Holding 4f in the core can leave false steps in formation energy against La and Lu, which keep it in the valence. We haven't measured them in optB86b-vdW. A frozen 4f shell overstates the lanthanides' contraction. In our r²SCAN tests against measured cells, insulators' volumes were typically 2% too large with Pr or Nd and 1 to 2% too small with Dy to Tm, against 0.5% too large with Y, La or Lu.", "Spin–orbit coupling, which is left out, may narrow this gap. In our tests on 207 iodides, pooled over methods from PBE and r²SCAN to hybrids and G₀W₀, it took 0.2 eV off the gap in the median, and up to 0.5.", "Our PAW files hold the 4f electrons of Sm in the core, as those of a trivalent ion, so its 4f moments and levels are left out unless a method treats that shell by name."]}, "notes": ["Sm is calculated as trivalent, with its 4f electrons held in the core, so their moment and levels are left out."], "structure": {"cell": {"a": 12.853, "c": 9.291}, "sites": [["K", "6g", 0.7835, 0, 0], ["Sm", "2c", "1/3", "2/3", 0.25], ["Ga", "6g", 0.4588, 0, 0], ["B", "12i", 0.2036, 0.5354, 0.7841], ["B", "12i", 0.2523, 0.5881, 0.6057], ["S", "12i", 0.0658, 0.3895, 0.8197], ["S", "12i", 0.1585, 0.5044, 0.4455], ["I", "2b", 0, 0, 0.25]], "relaxed_in": "optB86b-vdW", "starting_structure": "a measured one from the Crystallography Open Database", "before_relaxation": {"space_group": "P6_322", "cell": {"a": 12.921, "c": 9.318}, "sites": [["K", "6g", 0.7851, 0, 0], ["Sm", "2c", "1/3", "2/3", 0.25], ["Ga", "6g", 0.4618, 0, 0], ["B", "12i", 0.2034, 0.5358, 0.7832], ["B", "12i", 0.2504, 0.5879, 0.6062], ["S", "12i", 0.0645, 0.393, 0.8205], ["S", "12i", 0.1592, 0.5067, 0.4459], ["I", "2b", 0, 0, 0.25]]}}, "values": {"volume_Å3_per_atom": 20.77, "density_g_per_cm3": 2.79, "formation_energy_eV_per_atom": -0.837, "band_gap_eV": 2.48, "least_direct_gap_eV": 2.5, "magnetic_order_without_4f_moments": "none"}, "measured": ["Measured at an unlisted temperature: a = 12.921 Å and c = 9.318 Å (Guo et al., Chemical Communications, 2009; COD 7104623). The relaxed volume is 1.3% smaller. In the measured cell, the relaxed fractional coordinates put every atom within 0.06 Å of its measured place."], "notes_on_the_results": {"notes": ["Relaxed K₃SmGa₃B₁₂S₁₂I: space group P6_322, 64 atoms in the primitive cell, 20.77 Å³ per atom, 2.79 g/cm³", "Neighbours: K has 6 S (2 at 3.25, 2 at 3.55 and 2 at 3.98 Å) and 2 I at 3.62 Å. Sm has 6 S at 2.83 Å [SmS₆ octahedron, angles 83 to 101°]. Ga has 4 S (2 at 2.25 and 2 at 2.37 Å) [GaS₄ tetrahedron, angles 102 to 117°]. B1 and B2 have 5 B at 1.77 to 1.82 Å and 1 S at 1.86 to 1.88 Å. S1 has 1 B at 1.86 Å, 1 Ga at 2.25 Å (B–S–Ga 95°) and 2 K at 3.55 and 3.98 Å. S2 has 1 B at 1.88 Å, 1 Ga at 2.37 Å (B–S–Ga 95°), 1 Sm at 2.83 Å and 1 K at 3.25 Å. I has 6 K at 3.62 Å. The shortest K–B distance is 4.34 Å.", "Formation energy: −0.837 eV per atom, from bcc K (space group Im-3m), rhombohedral Sm (space group R-3m), α-Ga (space group Cmce), α-rhombohedral B (space group R-3m), orthorhombic S₈ (space group Fddd) and solid I₂ (space group Cmce).", "Holding 4f in the core can leave false steps in formation energy against La and Lu, which keep it in the valence. We haven't measured them in optB86b-vdW. A frozen 4f shell overstates the lanthanides' contraction. In our r²SCAN tests against measured cells, insulators' volumes were typically 2% too large with Pr or Nd and 1 to 2% too small with Dy to Tm, against 0.5% too large with Y, La or Lu. Sm's empty 4f level may really lie below the conduction band, and narrow the gap.", "Magnetism: no moments survive from a start with parallel spins. Sm's 4f moment is left out, since its 4f electrons are held in the core.", "Band gap (optB86b-vdW): 2.48 eV, indirect, from Γ to a point near k = (0, 0, 0.43). At their nearest, the two edges' k-points lie 0.29 Å⁻¹ apart. The least direct gap is 2.50 eV, at Γ. Spin–orbit coupling, which is left out, may narrow this gap. In our tests on 207 iodides, pooled over methods from PBE and r²SCAN to hybrids and G₀W₀, it took 0.2 eV off the gap in the median, and up to 0.5. Here k is in the reciprocal axes of the conventional cell."]}, "run_times": {"this_calculation": ["The learned potential PET-OMat, first guess at the structure, which DFT may not use (64 atoms): 14 s on 4 vCPUs (Intel Xeon).", "VASP, optB86b-vdW single point, 2 runs (64 atoms): 6.0 min (2×2×2 k-mesh, spin-polarised, light settings) and 11 min (36 k-points) on 32 vCPUs.", "The learned potential PET-OMat, finite-difference Hessian to precondition DFT's relaxation (64 atoms): 12 s on 4 vCPUs (Intel Xeon).", "VASP, optB86b-vdW relaxation (64 atoms, 2×2×2 k-mesh, 4 steps): 18 min on 32 vCPUs (AMD EPYC).", "VASP, optB86b-vdW single point with band energies (64 atoms, 12 k-points, bands at 46 k-points): 43 min on 32 vCPUs (AMD EPYC).", "Together these used 42 vCPU-hours."]}}